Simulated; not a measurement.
{"formula": "Gd3Fe5O12", "space_group": "Ia-3d", "property": "band gap", "method": {"name": "HSE06, without phonons or spin–orbit coupling", "program": "dft", "known_error": "In our tests on 44 magnetic insulators of 3d metals, HSE06 missed the measured gap, mostly an edge of absorption, by 0.7 eV on average, and was usually too wide."}, "notes": ["The least direct gap is taken within one spin.", "Excitations within a partly filled d shell can absorb light far below this gap.", "HSE06 with spin–orbit coupling isn't set up here for magnets.", "The remaining notes are on the crystal's structure and ground state.", "r²SCAN+U can choose the wrong magnetic order, or give one to a crystal that really has none."], "structure": {"cell": {"a": 12.48}, "sites": [["Gd", "24c", 0.125, 0, 0.25], ["Fe", "16a", 0, 0, 0], ["Fe", "24d", 0.375, 0, 0.25], ["O", "96h", 0.0278, 0.0556, 0.65]], "relaxed_in": "r²SCAN+U (U = 2.5 eV on Fe)", "starting_structure": "a measured one from the Crystallography Open Database"}, "values": {"band_gap_eV": 3.17, "gap_type": "between opposite spins", "valence_top_at": "Γ", "conduction_bottom_at": "Γ", "least_direct_gap_eV": 3.23, "least_direct_gap_at": "Γ", "band_gap_with_spin_orbit_eV": null, "sizes_of_the_largest_moments_within_atomic_spheres_μB": {"Gd": 6.9, "Fe": 4.03}}, "ground_state": {"method": "r²SCAN+U", "program": "dft", "energy_above_hull_meV_per_atom": 0, "band_gap_eV": 2.2, "magnetic_order": "ferrimagnetic"}, "notes_on_the_results": {"notes": ["The valence top is in the minority spin, and the conduction bottom in the other."]}, "run_times": {"this_property": ["HSE06 single point (80 atoms, 2×2×2 k-mesh, spin-polarised): 52 s on 32 vCPUs (AMD EPYC)."]}}